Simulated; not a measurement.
{"formula": "W7O17(PO4)2", "space_group": "P2_1/c", "property": "orbital make-up of the electronic states", "method": {"name": "r²SCAN+U (U = 3 eV on W), with Löwdin's projections of the states", "program": "our DFT code", "known_error": "In our tests on eleven compounds of Cr to Ni, VASP's U, which acts on other orbitals than our DFT code's, gave the d states 1 to 9 points more of the valence edge, in one made the lowest empty state another band's, and moved the d states' centre up by up to 0.4 eV and the anion's p down by up to 0.6 in the five where those were compared, while another choice of orbitals often changes a share by 10 to 60% of itself."}, "notes": ["Our DFT code projects the states on free atoms' orbitals, made orthogonal by Löwdin's method, and our own script averages over energy, so counts and shares are approximate.", "A shell's centre is the mean energy of the middle 80% of its filled states, over all its element's atoms, and its marks are the means around their 10% and 90% points. Its count includes its share of the bonds, so a formally empty shell has one too.", "What a shell has below the lowest energy that is counted, as in the 2s bands of N, O and F, is left out, so its count can be short.", "Energies are from the Fermi level, and states are counted down to −12 eV. A shell may have gaps between its marks, so its centre is a mean and needn't be a level. Weight in a distant band can pull a mark far out, and the centre too.", "The U lowers the filled states of the shell that it acts on and raises the empty ones, so these figures depend on its size.", "Densities of states are of both spins, and are converged to about 5%, except beside narrow peaks and in dips. Those at the Fermi level are averaged over about 0.1 eV, so beside a steep edge they take in its tail.", "The rest of the states lies in shells that aren't named, such as most elements' outer s, or in no orbital, as between the atoms. Most metals' empty p shells aren't projected on, so their neighbours' counts and shares take in part of that weight.", "These states are calculated without spin–orbit coupling, which would split W 5d.", "The remaining notes are on the crystal's structure and ground state.", "The magnetic orders were compared without spin–orbit coupling, which is strong on W, and can change which is lowest.", "r²SCAN+U can choose the wrong magnetic order, or give one to a crystal that really has none.", "A U can give moments to a compound with one d electron that really has none, as it does the metal SrVO₃, and VO₂, whose ions really pair."], "caution": "The crystal's structure or ground state is in some doubt; see the notes after the results.", "structure": {"cell": {"a": 5.312, "b": 6.581, "c": 27.229, "beta": 100.94}, "sites": [["W", "2a", 0, 0, 0], ["W", "4e", 0.1078, 0.1562, 0.6135], ["W", "4e", 0.3331, 0.5088, 0.3297], ["W", "4e", 0.4435, 0.1726, 0.4441], ["P", "4e", 0.1936, 0.7009, 0.2089], ["O", "2d", 0.5, 0, 0.5], ["O", "4e", 0.0674, 0.1955, 0.7964], ["O", "4e", 0.0579, 0.1686, 0.06], ["O", "4e", 0.0768, 0.6537, 0.3486], ["O", "4e", 0.1723, 0.5093, 0.1766], ["O", "4e", 0.1933, 0.5181, 0.908], ["O", "4e", 0.1843, 0.19, 0.9677], ["O", "4e", 0.2798, 0.6393, 0.2638], ["O", "4e", 0.3074, 0.6455, 0.5249], ["O", "4e", 0.3001, 0.5237, 0.0846], ["O", "4e", 0.385, 0.1556, 0.8846], ["O", "4e", 0.4203, 0.1916, 0.1444], ["O", "4e", 0.3955, 0.6558, 0.6954]], "relaxed_in": "r²SCAN+U (U = 3 eV on W)", "starting_structure": "a calculated one from the Materials Project"}, "values": {"filled_shells": {"W 5d": {"electrons_per_atom": 3.0, "centre_eV": -6.5, "lower_mark_eV": -9.1, "upper_mark_eV": -2.9}, "P 3p": {"electrons_per_atom": 1.0, "centre_eV": -7.56, "lower_mark_eV": -9.2, "upper_mark_eV": -4.4}, "O 2p": {"electrons_per_atom": 4.9, "centre_eV": -5.09, "lower_mark_eV": -8.5, "upper_mark_eV": -2.8}}, "states_at_the_fermi_level_per_eV_per_atom": 0.061, "mean_states_per_eV_per_atom_in_ranges_from_the_fermi_level": {"−1.5 to 0 eV": 0.039, "−0.3 to 0 eV": 0.049, "0 to 0.3 eV": 0.13, "0 to 1.5 eV": 0.2}, "shares_at_the_fermi_level_percent": {"W 5d": 83, "O 2p": 15, "the rest": 2}, "states_at_the_fermi_level_per_eV_per_atom_of_its_element": {"W 5d": 0.24, "P 3p": 0.002, "O 2p": 0.013}}, "ground_state": {"method": "r²SCAN+U", "program": "our DFT code", "energy_above_hull_meV_per_atom": 0, "magnetic_order": "ferromagnetic", "kind_of_order_is_decided_in_this_method": false}, "notes_on_the_results": {"notes": ["Within 1.5 eV of the Fermi level the density of states, per eV and atom and averaged over about 0.1 eV, is highest (0.31) at the upper end of that range. Unaveraged, it is under 0.002, as in a gap or a very light band, from about −2.21 to −0.96 eV.", "The remaining notes are on the crystal's structure and ground state.", "The magnetic order is undecided, since the lowest states are too close to rank with confidence.", "The electrons with a U may settle in several states, and this is the lowest that a search found in this cell.", "The ground state's Fermi level lies about 1.0 eV above a gap of about 1.2 eV, with 4 electrons between them for every 68 atoms.", "The crystal comes out as a metal with its U, which suits insulators: a U favours moments, and an order of charges or orbitals that would open a gap can be missed."]}, "run_times": {"this_property": ["Our DFT code, r²SCAN+U single point with density of states (68 atoms, 126 k-points, 390-point k-mesh for the density of states, spin-polarised): 16 min on 32 vCPUs (Intel Xeon)."]}}